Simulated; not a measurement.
{"formula": "Cs2HgZn2Br6", "space_group": "P-1", "property": "Bader charges", "method": {"name": "r²SCAN+rVV10, with Bader's analysis of the density", "program": "our DFT code", "known_error": "In our tests on over 100 crystals, our DFT code's and VASP's mean charges of an element differed by 0.01 e in the median, and by about 0.3 e at most, in perchlorates, where our DFT code's match a calculation with all the electrons."}, "notes": ["A Bader charge is not an oxidation state: in a salt it's usually smaller, and in an alloy it also counts how the atoms share the space.", "Our own script averages the atoms' charges, and gives any maximum of the density on a bond between two like atoms of a non-metal or metalloid to those atoms.", "The values leave out spin–orbit coupling.", "The remaining notes are on the crystal's structure and ground state.", "The gap of a halide in r²SCAN+rVV10 is typically 25 to 35% too narrow, by our tests."], "values": {"mean_charges_e": {"Cs": 0.85, "Hg": -0.01, "Zn": 1.02, "Br": -0.62}, "mean_basin_volumes_Å3": {"Cs": 39.1, "Hg": 42.5, "Zn": 13.1, "Br": 40.3}}, "structure": {"cell": {"a": 6.24, "b": 7.422, "c": 9.363, "alpha": 110, "beta": 97.55, "gamma": 90.39}, "sites": [["Cs", "2i", 0.2183, 0.4947, 0.2537], ["Hg", "1a", 0, 0, 0], ["Zn", "2i", 0.1791, 0.0043, 0.6532], ["Br", "2i", 0.2264, 0.0237, 0.3984], ["Br", "2i", 0.2771, 0.7047, 0.6697], ["Br", "2i", 0.306, 0.297, 0.8474]], "relaxed_in": "r²SCAN+rVV10", "starting_structure": "a calculated one from the Alexandria database"}, "ground_state": {"method": "r²SCAN+rVV10", "program": "our DFT code", "energy_above_hull_meV_per_atom": 56, "magnetic_order": "none"}, "notes_on_the_results": {"notes": ["The basins leave out 4% of the cell, where the density is under 0.001 electrons per bohr³."]}, "run_times": {"this_property": ["Our DFT code, r²SCAN+rVV10 single point with Bader charges (11 atoms, 112 k-points): 22 s on 16 vCPUs (Intel Xeon)."]}}